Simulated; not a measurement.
{"formula": "InCrSnCl6", "space_group": "P312", "property": "magnetic ground state among collinear orders", "method": {"name": "r²SCAN+U+rVV10 (U = 1 eV on Cr)", "program": "dft", "known_error": "On oxides and halides with a U in our tests, it told rightly whether a magnet has a net moment or is an antiferromagnet in 158 of 184, missed measured ordered moments by 0.3 μB on average, and gave an order to 10 of 11 that really have none. Its competing phases and elements may have used any of our builds. Put on one zero, their energies agreed within 0.13 meV per atom in nine of ten, but about one magnetic run in fifty ended in another state."}, "notes": ["The moments are spins alone, and a site's is that within a sphere whose radius is about 0.4 of its atom's shortest bond.", "The values with spin–orbit coupling rest on a further run, with no atom moved and the spins started along c. All the others leave it out.", "In our tests on five chlorides and bromides, the gap in r²SCAN with a U was up to 1.5 eV too narrow."], "caution": "Some of these results are doubtful; see the notes after them.", "structure": {"cell": {"a": 6.859, "c": 6.34}, "sites": [["In", "1a", 0, 0, 0], ["Cr", "1d", "1/3", "2/3", 0.5], ["Sn", "1f", "2/3", "1/3", 0.5], ["Cl", "6l", 0.0503, 0.3902, 0.2804]], "relaxed_in": "r²SCAN+U+rVV10 (U = 1 eV on Cr)", "starting_structure": "a calculated one from the Alexandria database"}, "values": {"magnetic_order": "antiferromagnetic", "kind_of_order_is_decided_in_this_method": true, "net_moment_μB_per_formula_unit": 0.0, "site_moments_μB": {"Cr": [2.76, -2.76]}, "with_spin_orbit": {"sizes_of_spin_moments_μB": {"Cr": 2.76}}, "without_it_on_the_same_k_points": {"sizes_of_spin_moments_μB": {"Cr": 2.76}}, "list_of_orders": [{"order": "the ground state's order (spins opposed in all of the Cr–Cr pairs at 6.34 Å and 2/3 at 6.86 Å)", "energy_meV_per_magnetic_atom": -3.2}, {"order": "spins opposed in none of the Cr–Cr pairs at 6.34 Å and 2/3 at 6.86 Å", "energy_meV_per_magnetic_atom": -1.4}, {"order": "spins opposed in all of the Cr–Cr pairs at 6.34 Å and none at 6.86 Å", "energy_meV_per_magnetic_atom": -0.5}, {"order": "parallel spins", "energy_meV_per_magnetic_atom": 0}]}, "ground_state": {"method": "r²SCAN+U+rVV10", "program": "dft", "energy_above_hull_meV_per_atom": 87}, "notes_on_the_results": {"notes": ["By their coarse meshes of k-points, the list's energies can be several meV off.", "Spins are opposed in all of the Cr–Cr pairs at 6.34 Å and in 2/3 at 6.86 Å. The spins form alternating (101) layers, 4.3 Å apart. With its spins parallel, the net moment is 3.00 μB per formula unit, which counts the spin outside the spheres too.", "This is the lowest state found from five collinear starts. The list's distances and energies, per Cr, are from rougher runs with fewer k-points, on the structure relaxed from parallel spins. With the full k-points, and relaxed only where that promised a gain, this state lies 3.2 meV per Cr below parallel spins. Relaxing this order promised next to no gain, so its structure is the one to which the parallel start relaxed. The list leaves out the state without moments, which lies at +3005."]}}